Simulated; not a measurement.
{"formula": "Ni6CuZn5", "space_group": "Immm", "property": "Bader charges", "method": {"name": "r²SCAN, with Bader's analysis of the density", "program": "our DFT code", "known_error": "In our tests on over 100 crystals, our DFT code's and VASP's mean charges of an element differed by 0.01 e in the median, and by about 0.3 e at most, in perchlorates, where our DFT code's match a calculation with all the electrons."}, "notes": ["A Bader charge is not an oxidation state: in a salt it's usually smaller, and in an alloy it also counts how the atoms share the space.", "Our own script averages the atoms' charges, and gives any maximum of the density on a bond between two like atoms of a non-metal or metalloid to those atoms.", "Electrons between the atoms, as in an electride, count as an atom's unless the density has a maximum there."], "structure": {"cell": {"a": 3.811, "b": 6.298, "c": 11.434}, "sites": [["Ni", "4g", 0, 0.2521, 0], ["Ni", "8l", 0, 0.249, 0.3333], ["Cu", "2b", 0, 0.5, 0.5], ["Zn", "2c", 0.5, 0.5, 0], ["Zn", "4i", 0, 0, 0.163], ["Zn", "4j", 0.5, 0, 0.3324]], "relaxed_in": "r²SCAN", "starting_structure": "a calculated one from the Alexandria database"}, "values": {"mean_charges_e": {"Ni": -0.2, "Cu": -0.02, "Zn": 0.24}, "mean_basin_volumes_Å3": {"Ni": 11.8, "Cu": 11.2, "Zn": 11.0}}, "ground_state": {"method": "r²SCAN", "program": "our DFT code", "energy_above_hull_meV_per_atom": 6, "magnetic_order": "none"}, "run_times": {"this_property": ["Our DFT code, r²SCAN single point with Bader charges (12 atoms, 648 k-points): 75 s on 4 vCPUs (AMD EPYC)."]}}